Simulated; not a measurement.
{"formula": "GePO3F", "space_group": "P2_1/c", "property": "one free layer's structure and bands, and the energy to peel it off the crystal", "method": {"name": "r²SCAN+rVV10, with HSE06 for the gap that is marked so", "program": "dft", "known_error": "In our tests its exfoliation energies lay within the wide scatter of measurements for three crystals and 35% under the one measurement for a fourth, the gaps of 11 monolayers were on average a fifth narrower than tunnelling spectra give on a substrate (which itself narrows them), and the ionisation energies of three dichalcogenides were within 0.15 eV of the usual values on a substrate, so that with the narrow gaps their affinities came out 0.4 to 0.6 eV too large, while wide-gap BN's ionisation energy was 1.5 eV too small. Those tests were all without HSE06."}, "notes": ["Here k is in the reciprocal vectors of the layer's cell.", "The layer's values leave out spin–orbit coupling.", "The shortest contact between the crystal's layers is F–F.", "The layer was relaxed with about 14 Å of vacuum between its images, keeping its symmetry, and wasn't tested for distortions or unstable vibrations. Its cell is converged to about 0.3% by its stress, with any steps made between relaxations in fixed cells.", "The space group and the ground state are the bulk crystal's, as are the sizes of the errors in the later notes, though their warnings about the method hold for the layer too.", "The remaining notes are on the crystal's structure and ground state.", "The gap in r²SCAN+rVV10 is typically 20 to 30% too narrow, by our tests."], "caution": "Some of these results are doubtful; see the notes after them.", "values": {"exfoliation_energy_meV_per_Å2": 17.0, "exfoliation_energy_meV_per_atom": 39, "layer_band_gap_eV": 4.95, "layer_gap_is_direct": true, "layer_valence_top_at": "k = (0.5, 0)", "layer_conduction_bottom_at": "k = (0.5, 0)", "layer_band_gap_hse06_eV": 5.77, "layer_ionisation_energy_eV": 7.17, "layer_electron_affinity_eV": 2.22, "layer_magnetic_order": "none", "layer_thickness_between_outermost_nuclei_Å": 4.75, "layer_strain_when_freed_percent": {"least": -0.5, "greatest": 1.4}, "layer_spacing_in_the_crystal_Å": 6.21, "shortest_contact_between_layers_Å": 2.69}, "structure": {"free_layer": {"layer_group_in_its_standard_setting": "p11a", "cell": {"a": 4.487, "b": 6.242, "gamma": 101.41}, "columns": ["element", "x", "y", "height_Å"], "atoms": [["Ge", 0.0014, 0.1961, -1.378], ["Ge", 0.0014, 0.6962, 1.378], ["P", 0.4035, 0.8402, -1.296], ["P", 0.4035, 0.3402, 1.296], ["O", 0.2437, 0.9949, -2.059], ["O", 0.7036, 0.9516, -0.67], ["O", 0.2062, 0.6906, -0.314], ["O", 0.2062, 0.1906, 0.314], ["O", 0.7036, 0.4516, 0.67], ["O", 0.2437, 0.4949, 2.059], ["F", 0.4848, 0.683, -2.373], ["F", 0.4848, 0.183, 2.373]], "relaxed_in": "r²SCAN+rVV10"}, "bulk_crystal": {"cell": {"a": 4.5, "b": 12.411, "c": 6.158, "beta": 100.85}, "sites": [["Ge", "4e", -0.0003, 0.133, 0.2981], ["P", "4e", 0.4044, 0.6485, 0.8403], ["O", "4e", 0.2135, 0.7317, 0.6985], ["O", "4e", 0.2344, 0.5812, 0.9838], ["O", "4e", 0.2976, 0.1944, 0.5375], ["F", "4e", 0.4883, 0.5675, 0.6695]], "relaxed_in": "r²SCAN+rVV10", "starting_structure": "a guess, made by putting other elements into another crystal's structure, and relaxing or resizing it with learned potentials"}}, "ground_state": {"method": "r²SCAN+rVV10", "program": "dft", "energy_above_hull_meV_per_atom": 0, "magnetic_order": "none"}, "notes_on_the_results": {"notes": ["Where the edges lie is less sure than the gap, since other valleys may come close.", "In HSE06, by the DFT code, at the same positions and without spin–orbit coupling, the layer's gap is 5.77 eV, direct or nearly so. The crystal's gap in HSE06 is 5.41 eV."]}, "run_times": {"this_property": ["r²SCAN+rVV10 single point, 14 runs (24 atoms, 60 k-points): 8 to 12 s each on 16 vCPUs (AMD EPYC), summing to 2.4 min.", "r²SCAN+rVV10 single point, 2 runs (12 atoms, 20 k-points, cell with vacuum): 17 to 19 s each on 4 vCPUs (AMD EPYC).", "r²SCAN+rVV10 relaxation in a fixed cell, 8 runs (12 atoms, 20 k-points, cell with vacuum): from 12 s to 16 s (both of those: 6 steps) on 16 vCPUs (AMD EPYC), summing to 1.8 min.", "r²SCAN+rVV10 single point with band energies, 3 runs (12 atoms, 20 k-points, cell with vacuum): from 9 s (bands at 29 k-points) to 16 s (bands at 61 k-points) on 16 vCPUs (AMD EPYC), summing to 39 s.", "HSE06 single point (12 atoms, 12 k-points, cell with vacuum): 13 s on 16 vCPUs (AMD EPYC).", "HSE06 single point with band energies (24 atoms, 18 k-points, bands at 1 k-point): 21 s on 16 vCPUs (AMD EPYC).", "Together these used 89 vCPU-minutes."]}}